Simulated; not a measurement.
{"formula": "LaCo5", "space_group": "P6/mmm", "property": "Bader charges", "method": {"name": "r²SCAN, with Bader's analysis of the density", "program": "our DFT code", "known_error": "In our tests on over 100 crystals, our DFT code's and VASP's mean charges of an element differed by 0.01 e in the median, and by about 0.3 e at most, in perchlorates, where our DFT code's match a calculation with all the electrons."}, "notes": ["A Bader charge is not an oxidation state: in a salt it's usually smaller, and in an alloy it also counts how the atoms share the space.", "Our own script averages the atoms' charges, and gives any maximum of the density on a bond between two like atoms of a non-metal or metalloid to those atoms.", "Electrons between the atoms, as in an electride, count as an atom's unless the density has a maximum there.", "The remaining notes are on the crystal's structure and ground state.", "r²SCAN puts the magnetic metals Cr, Fe and Co too low in energy beside many of their compounds, so one that has been made can seem unstable, most of all where that element is among its competing phases.", "r²SCAN can give a metal moments that are too large, or that the real one lacks, and can choose the wrong order."], "caution": "The crystal's structure or ground state is in some doubt; see the notes after the results.", "values": {"mean_charges_e": {"La": 1.4, "Co": -0.28}, "mean_basin_volumes_Å3": {"La": 19.7, "Co": 13.7}}, "structure": {"cell": {"a": 5.145, "c": 3.861}, "sites": [["La", "1a", 0, 0, 0], ["Co", "2c", "1/3", "2/3", 0], ["Co", "3g", 0.5, 0, 0.5]], "relaxed_in": "r²SCAN", "starting_structure": "a measured one from the Crystallography Open Database"}, "ground_state": {"method": "r²SCAN", "program": "our DFT code", "energy_above_hull_meV_per_atom": 66, "magnetic_order": "ferromagnetic"}, "notes_on_the_results": {"notes": ["The remaining notes are on the crystal's structure and ground state.", "In its magnetic order, a distortion strains the crystal by up to 2.2% and shifts atoms by up to 0.07 Å, which is averaged out in the structure that is given.", "The search for the ground state has two passes, and its times and messages cover both. That descent is used where it ends clearly lower. The competing phases had no such descent, so a magnetic one may have a lower state too, which would raise the crystal against it.", "The filling of the orbitals can lower the symmetry, and so split sites and k-points that would be equivalent. The space group, polarity and names of k-points here are those of the structure with any slight distortion averaged out. To within 0.01 Å, the relaxed atoms themselves have the space group Cmmm."]}, "run_times": {"this_property": ["Our DFT code, r²SCAN single point with Bader charges (6 atoms, 960 k-points, spin-polarised): 94 s on 4 vCPUs (Intel Xeon)."]}}